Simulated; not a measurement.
{"formula": "LaY11", "space_group": "P6/mmm", "property": "magnetic moments under pressure", "method": {"name": "r²SCAN, from cells of slightly less and more volume with the shape and atoms relaxed, at 0 K", "program": "dft", "known_error": "In our tests of r²SCAN on three strongly magnetic metals, the net moment's fall with pressure was within 12% of the measured one in two of them, but three times too small in YFe₂, and in 29 crystals whose d ln m/d ln V was 1 or more, another meta-GGA found no magnetic order in half, and typically differed by a factor of two in the rest."}, "notes": ["The remaining notes are on the crystal's structure and ground state.", "r²SCAN can give a metal moments that are too large, or that the real one lacks, and can choose the wrong order."], "caution": "The crystal's structure or ground state is in some doubt; see the notes after the results.", "structure": {"cell": {"a": 11.494, "c": 3.568}, "sites": [["La", "1a", 0, 0, 0], ["Y", "2c", "1/3", "2/3", 0], ["Y", "3f", 0.5, 0, 0], ["Y", "6m", 0.1781, 0.3562, 0.5]], "relaxed_in": "r²SCAN", "starting_structure": "a calculated one from the Alexandria database"}, "values": {"log_moment_slope_with_log_volume": 1.11, "hydrostatic_bulk_modulus_GPa": 36.9}, "ground_state": {"method": "r²SCAN", "program": "dft", "energy_above_hull_meV_per_atom": 58, "magnetic_order": "antiferromagnetic"}, "notes_on_the_results": {"notes": ["With 2% less and more volume (steps of 0.02 in ln V), and the shape and atoms relaxed, in the same magnetic order, the pressure changes by +0.76 and −0.72 GPa, which is a bulk modulus of 36.9 GPa. Each 1% of volume changes a by 0.33% and c by 0.34%.", "The integral of the spin density's size, which is 0.43 μB per atom, changes by −2.32% when squeezed and by +2.12% when stretched, so d ln m/d ln V is 1.11.", "The remaining notes are on the crystal's structure and ground state.", "In its magnetic order, a distortion shifts atoms by up to 0.02 Å, which is averaged out in the structure that is given."]}, "run_times": {"this_property": ["r²SCAN relaxation in a fixed cell, 8 runs (12 atoms, 210 k-points, spin-polarised): from 76 s (1 step) to 2.4 min (3 steps) on 16 vCPUs (AMD EPYC), summing to 14 min."]}}